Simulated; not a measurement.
{"formula": "Li2AgAuI4", "space_group": "I-42m", "property": "electric field gradients and quadrupole couplings", "method": {"name": "r²SCAN+rVV10", "program": "dft", "known_error": "These runs use's own PAW data, which differ from the ground state's."}, "notes": ["The gradients are for atoms at rest. Vzz is the tensor's principal value of largest size. A coupling is the size of eQVzz/h, for the isotope's tabulated quadrupole moment Q (Stone, IAEA, INDC(NDS)-0833, 2021).", "Spin–orbit coupling is left out, which can move the gradients at and beside Au and I. In our tests it moved some heavy elements' by next to nothing, and Bi's in Bi₂Se₃ by over half.", "The remaining notes are on the crystal's structure and ground state.", "r²SCAN+rVV10 puts Cu's and Ag's filled d levels too high, so such a compound's gap is typically 1 to 2 eV too narrow, and can close.", "With spin–orbit coupling a gap in r²SCAN+rVV10 is usually too narrow, so it needn't be nearer the real one than the gap without."], "values": {"sites": {"Li": {"Vzz_1e21_V_per_m2": 0.015, "asymmetry": 0.0, "isotope": "7Li", "quadrupole_coupling_size_MHz": 0.014, "highest_NQR_line_MHz": 0.007}, "Ag": {"Vzz_1e21_V_per_m2": 0.18, "asymmetry": 0.0}, "Au": {"Vzz_1e21_V_per_m2": -0.34, "asymmetry": 0.0, "Vzz_axis": "along c", "isotope": "197Au", "quadrupole_coupling_size_MHz": 4.43, "highest_NQR_line_MHz": 2.22}, "I": {"Vzz_1e21_V_per_m2": 18.9, "asymmetry": 0.67, "isotope": "127I", "quadrupole_coupling_size_MHz": 314, "highest_NQR_line_MHz": 87.6}}}, "structure": {"cell": {"a": 6.472, "c": 12.496}, "sites": [["Li", "4d", 0, 0.5, 0.25], ["Ag", "2a", 0, 0, 0], ["Au", "2b", 0, 0, 0.5], ["I", "8i", 0.2478, 0.2478, 0.3699]], "relaxed_in": "r²SCAN+rVV10", "starting_structure": "a calculated one from the Alexandria database"}, "ground_state": {"method": "r²SCAN+rVV10", "program": "dft", "energy_above_hull_meV_per_atom": 71, "magnetic_order": "none"}, "notes_on_the_results": {"notes": ["By Löwdin's projections in the DFT code, Au's d orbitals hold 9.92 electrons, and dxy + dx²−y² − (dxz + dyz)/2 − dz² is 0.00, with z along the axis of Vzz. These counts move charge from anions to cations, so they compare only between sites with like neighbours, and to about 0.03 electron. A positive imbalance makes Vzz more positive, but uneven p orbitals, which aren't counted, often outweigh it.", "The gradient at Au is less sure than the known error says. Those of linear gold(I) were 11 to 38% too small, and those of square-planar gold(III) up to 1.9 mm/s off, most of all where the measured one is near zero."]}, "run_times": {"this_property": ["r²SCAN+rVV10 single point with electric field gradients (8 atoms, 147 k-points): 33 s on 4 vCPUs (Intel Xeon).", "r²SCAN+rVV10 single point (8 atoms, 147 k-points): 48 s on 4 vCPUs (Intel Xeon).", "Together these used 5.4 vCPU-minutes."]}}